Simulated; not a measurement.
{"formula": "AgCoF3", "space_group": "C2/m", "property": "magnetic ground state among collinear orders", "method": {"name": "r²SCAN+U (U = 2.3 eV on Co)", "program": "dft", "known_error": "On oxides and halides with a U in our tests, it told rightly whether a magnet has a net moment or is an antiferromagnet in 158 of 184, missed measured ordered moments by 0.3 μB on average, and gave an order to 10 of 11 that really have none. Its competing phases and elements may have used any of our builds. Put on one zero, their energies agreed within 0.13 meV per atom in nine of ten, but about one magnetic run in fifty ended in another state."}, "notes": ["The moments are spins alone, and a site's is that within a sphere whose radius is about 0.4 of its atom's shortest bond.", "A label such as F2 counts that element's sites, in the structure's order.", "In our tests on five chlorides and bromides, the gap in r²SCAN with a U was up to 1.5 eV too narrow. We have tested no fluoride, whose gap may be several eV too narrow."], "caution": "Some of these results are doubtful; see the notes after them.", "structure": {"cell": {"a": 10.656, "b": 3.916, "c": 6.519, "beta": 100.81}, "sites": [["Ag", "4i", 0.1132, 0, 0.4138], ["Co", "4i", 0.3698, 0, 0.0842], ["F", "4i", 0.1662, 0, 0.9768], ["F", "4i", 0.3363, 0, 0.3726], ["F", "4i", 0.4386, 0, 0.8076]], "relaxed_in": "r²SCAN+U (U = 2.3 eV on Co)", "starting_structure": "a calculated one from the Alexandria database"}, "values": {"magnetic_order": "antiferromagnetic", "kind_of_order_is_decided_in_this_method": true, "net_moment_μB_per_formula_unit": 0.0, "site_moments_μB": {"Co": [2.61, -2.61], "F2": [0.03, -0.03]}, "list_of_orders": [{"order": "the ground state's order (spins opposed in all of the Co–Co pairs at 3.16 Å, half at 3.24 Å, all at 3.92 Å and all at 5.61 Å)", "energy_meV_per_magnetic_atom": -13.7}, {"order": "spins opposed in all of the Co–Co pairs at 3.16 Å, half at 3.24 Å, all at 3.92 Å and none at 5.61 Å", "energy_meV_per_magnetic_atom": -13.6}, {"order": "spins opposed in none of the Co–Co pairs at 3.16 Å, half at 3.24 Å, all at 3.92 Å and all at 5.61 Å", "energy_meV_per_magnetic_atom": -13.3}, {"order": "spins opposed in none of the Co–Co pairs at 3.16 Å, half at 3.24 Å, all at 3.92 Å and none at 5.61 Å", "energy_meV_per_magnetic_atom": -13.1}, {"order": "parallel spins", "energy_meV_per_magnetic_atom": 0}]}, "ground_state": {"method": "r²SCAN+U", "program": "dft", "energy_above_hull_meV_per_atom": 32}, "notes_on_the_results": {"notes": ["By their coarse meshes of k-points, the list's energies can be several meV off.", "The crystal lies 32 meV per atom above another structure of this formula, one from our own calculations in space group C2/c.", "Spins are opposed in all of the Co–Co pairs at 3.17 Å and in half at 3.24 Å. The spins form (110) layers 1.0 to 2.7 Å apart, two up and two down. The pairs that F bridges at over 140° are Co–F–Co at 3.92 Å (151°), all opposed.", "This is the lowest state found from 13 collinear starts. The list's distances and energies, per Co, are from rougher runs with fewer k-points, on the structure relaxed from parallel spins. With the two compared states relaxed and with the full k-points, this state lies 13.9 meV per Co below parallel spins. The list leaves out further states, from −1.5 up.", "The electrons with a U may settle in several states, and this is the lowest that a search found in this cell."]}}